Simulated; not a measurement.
{"formula": "LaGa2Sn", "space_group": "P4/mmm", "property": "Mössbauer parameters", "of": {"nucleus": "119Sn"}, "method": {"name": "r²SCAN", "program": "dft", "known_error": "In our tests its isomer shifts missed 27 measured ones by 0.12 mm/s on average, and its splittings were typically a quarter off, and too large for tin(II)."}, "notes": ["The parameters are for atoms at rest. Velocities are for the γ ray of 23.87 keV. The splitting has the sign of eQVzz, for the excited level's tabulated quadrupole moment Q of −132 mb (Stone, IAEA, INDC(NDS)-0833, 2021).", "The isomer shift is against CaSnO₃ or SnO₂, from the density at the nucleus by a straight line that is fitted to the measured shifts of 27 sites. How well it ranks similar crystals hasn't been tested.", "Spin–orbit coupling is left out, which can move the gradients at and beside Sn. In our tests it moved some heavy elements' by next to nothing, and Bi's in Bi₂Se₃ by over half.", "The remaining notes are on the crystal's structure and ground state.", "r²SCAN puts grey tin, the reference for Sn, about 0.1 eV per atom too far below white tin, the metal (against the real difference in Mehl et al., arXiv:2010.07168). So a metal's formation energy can be about 0.1 eV too high for each Sn atom, as our fit to measured intermetallics also finds, with a wide scatter. That changes its energy above the hull only where elemental Sn is a competing phase."], "structure": {"cell": {"a": 4.636, "c": 4.439}, "sites": [["La", "1a", 0, 0, 0], ["Ga", "2e", 0, 0.5, 0.5], ["Sn", "1c", 0.5, 0.5, 0]], "relaxed_in": "r²SCAN", "starting_structure": "a calculated one from the Alexandria database"}, "values": {"sites": {"Sn": {"isomer_shift_mm_per_s": 2.28, "quadrupole_splitting_mm_per_s": -1.53, "Vzz_1e21_V_per_m2": 18.5, "asymmetry": 0, "Vzz_axis": "along c"}}}, "ground_state": {"method": "r²SCAN", "program": "dft", "energy_above_hull_meV_per_atom": 132, "magnetic_order": "none"}, "notes_on_the_results": {"notes": ["By Löwdin's projections, Sn's valence shell holds 1.35 s and 2.42 p electrons, of which the p orbital along the axis of Vzz holds 0.69 electrons, and the two across it 0.87 each on average. These counts move charge from anions to cations, so they compare only between sites with like neighbours, and to about 0.03 electron. In our tests an imbalance of under 0.2 electron followed the gradient poorly. In a few test crystals an s electron was worth about +3.6 mm/s of shift, and a p electron −0.4."]}, "run_times": {"this_property": ["r²SCAN single point with electric field gradients (4 atoms, 10,404 k-points): 16 s on 16 vCPUs (AMD EPYC).", "r²SCAN single point with electric field gradients (4 atoms, 4,056 k-points): 22 s on 4 vCPUs (AMD EPYC).", "r²SCAN single point (4 atoms, 2,156 k-points): 22 s on 4 vCPUs (AMD EPYC).", "Together these used 7.2 vCPU-minutes."]}}